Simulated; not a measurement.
{"formula": "Ca2AlSbO6", "space_group": "P2_1/c", "property": "large polarons", "method": {"name": "r²SCAN, by Fröhlich's model and Feynman's solution of it, from the band masses, the Born charges and the vibrations at Γ", "program": "dft", "known_error": "In our tests on six simple semiconductors and halides, the electrons' coupling lay within 20% of the value that follows from measurements in five (listed by Devreese, arXiv:cond-mat/0004497) and was half of it in CuCl (whose measured phonon we took from memory), and holes, edges of d or f bands and compounds of Pb, Bi or Po weren't tested."}, "notes": ["Spin–orbit coupling is left out. Where an edge is made of the levels of Sb, other than s levels, it can change that carrier's mass severalfold, and the other values change with the mass.", "Masses are in electron masses, at the polar phonons' energy from each band edge, and α is the Fröhlich coupling. The model leaves out short-range forces, which can trap a carrier whatever its α.", "Here k is in the reciprocal vectors of the cell that is given.", "The remaining notes are on the crystal's structure and ground state.", "The gap in r²SCAN is typically 20 to 30% too narrow, by our tests."], "structure": {"cell": {"a": 5.354, "b": 5.417, "c": 9.285, "beta": 125.07}, "sites": [["Ca", "4e", 0.2407, 0.0394, 0.7493], ["Al", "2a", 0, 0, 0], ["Sb", "2d", 0.5, 0, 0.5], ["O", "4e", 0.1662, 0.2148, 0.4601], ["O", "4e", 0.2464, 0.7075, 0.4603], ["O", "4e", 0.322, 0.0185, 0.2457]], "relaxed_in": "r²SCAN", "starting_structure": "a calculated one from the Alexandria database"}, "values": {"electron_frohlich_coupling": 2.05, "electron_polaron_binding_meV": 159, "electron_polaron_mass_m_e": 0.78, "hole_frohlich_coupling": 4.42, "hole_polaron_binding_meV": 357, "hole_polaron_mass_m_e": 7.9, "mean_longitudinal_polar_phonon_meV": 76}, "ground_state": {"method": "r²SCAN", "program": "dft", "energy_above_hull_meV_per_atom": 0, "magnetic_order": "none"}, "notes_on_the_results": {"notes": ["ε∞ is 3.63 and ε₀ is 14.7, and 1/ε∞ − 1/ε₀, as a mean over directions, is 0.207. The longitudinal polar modes that screen most lie between 50 and 97 meV.", "Electrons, at Γ: the conductivity mass is 0.53, and α uses ⟨√m⟩² = 0.53. Summed over the polar modes, α is 2.05, and with a mean phonon of 76 meV the length √(ħ/2mω) is 9.8 Å. The polaron is bound by 159 meV, and its mass is 0.78.", "Holes, at the zone-boundary point k = (0.5, 0.5, −0.5): the conductivity mass is 2.4, and α uses ⟨√m⟩² = 2.5, over 2 bands. Summed over the polar modes, α is 4.42, and with a mean phonon of 76 meV the length √(ħ/2mω) is 4.5 Å. The polaron is bound by 357 meV, and its mass is 7.9. The bands' mixing, which is left out, would make the polaron heavier. By direction and band, the masses run from about 1.4 to 6.3 or more, so one mass stands for them only roughly. So heavy a carrier, with so short a length, may really be a small polaron, which this model doesn't describe. Another valley at Γ, 0.10 eV further from the gap, is left out."]}, "run_times": {"this_property": ["r²SCAN DFPT Γ-point phonons, permittivity and Born charges with their ground state (20 atoms, 36 k-points, further k-points of its own for the field's response): 45 s on 16 vCPUs (AMD EPYC).", "r²SCAN single point with band energies, 2 runs (20 atoms, 36 k-points, bands at 105 k-points): 12 to 13 s each on 16 vCPUs (AMD EPYC).", "r²SCAN single point with band energies, 2 runs (20 atoms, 36 k-points, bands at 5 k-points): 9 s each on 4 vCPUs (AMD EPYC).", "Together these used 20 vCPU-minutes."]}}